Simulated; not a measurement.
{"formula": "K4AuHI2", "space_group": "P2/m", "property": "orbital make-up of the electronic states", "method": {"name": "r²SCAN+rVV10, with Löwdin's projections of the states", "program": "our DFT code", "known_error": "In our tests on 61 crystals, our DFT code and VASP agreed within 0.05 eV on a centre and 1 point on a share nine times in ten, but another choice of orbitals often changes a share by 10 to 60% of itself, and typically moves a centre by 0.1 eV, or by 0.3 for an early metal's d and 0.7 for a metal's p."}, "notes": ["Our DFT code projects the states on free atoms' orbitals, made orthogonal by Löwdin's method, and our own script averages over energy, so counts and shares are approximate.", "A shell's centre is the mean energy of the middle 80% of its filled states, over all its element's atoms, and its marks are the means around their 10% and 90% points. Its count includes its share of the bonds, so a formally empty shell has one too.", "Energies are from the valence-band top, and states are counted down to −12 eV, or −17 for K 3p and I 5p. A shell may have gaps between its marks, so its centre is a mean and needn't be a level. Weight in a distant band can pull a mark far out, and the centre too.", "The shares of the highest filled and the lowest empty state are means over any states that are degenerate with them. Those within 0.3 eV can differ, since a flatter band nearby can outweigh that state.", "These states are calculated without spin–orbit coupling, which would split Au 5d and I 5p.", "The remaining notes are on the crystal's structure and ground state.", "In our tests on compounds of Rh, Ir, Pd, Pt or Au with oxygen or a halogen, the gap in r²SCAN+rVV10 was typically 30 to 50% narrower than HSE06's, which may itself be too wide.", "With spin–orbit coupling a gap in r²SCAN+rVV10 is usually too narrow, so it needn't be nearer the real one than the gap without."], "caution": "Some of these results are doubtful; see the notes after them.", "structure": {"cell": {"a": 8.115, "b": 4.685, "c": 8.155, "beta": 109.2}, "sites": [["K", "2m", 0.2177, 0, 0.7273], ["K", "2n", 0.2225, 0.5, 0.2572], ["Au", "1a", 0, 0, 0], ["H", "1f", 0, 0.5, 0.5], ["I", "1e", 0.5, 0.5, 0], ["I", "1g", 0.5, 0, 0.5]], "relaxed_in": "r²SCAN+rVV10", "starting_structure": "a calculated one from the Alexandria database"}, "values": {"filled_shells": {"K 3p": {"electrons_per_atom": 6.0, "centre_eV": -13.1, "lower_mark_eV": -13.2, "upper_mark_eV": -13.0}, "Au 5d": {"electrons_per_atom": 9.9, "centre_eV": -1.77, "lower_mark_eV": -1.9, "upper_mark_eV": -1.6}, "H 1s": {"electrons_per_atom": 1.6, "centre_eV": -0.11, "lower_mark_eV": -0.2, "upper_mark_eV": 0.0}, "I 5p": {"electrons_per_atom": 5.7, "centre_eV": -1.43, "lower_mark_eV": -2.0, "upper_mark_eV": -0.8}}, "shares_within_0.3_eV_of_the_valence_band_top_percent": {"H 1s": 76, "I 5p": 5, "the rest": 19}, "shares_within_0.3_eV_of_the_conduction_band_bottom_percent": {"I 5p": 2, "H 1s": 1, "the rest": 97}, "shares_of_the_highest_filled_state_percent": {"H 1s": 88, "I 5p": 2, "the rest": 10}, "shares_of_the_lowest_empty_state_percent": {"the rest": 100}}, "ground_state": {"method": "r²SCAN+rVV10", "program": "our DFT code", "energy_above_hull_meV_per_atom": 80, "magnetic_order": "none"}, "notes_on_the_results": {"notes": ["The highest energy at which K 3p holds most of the states is −12.98 eV, and the next band begins 1.35 eV above that.", "The rest of the states lies in shells that aren't named, such as most elements' outer s, or in no orbital, as between the atoms. At the conduction-band bottom it is so large that the named shells are a poor description. Most metals' empty p shells aren't projected on, so their neighbours' counts and shares take in part of that weight."]}, "run_times": {"this_property": ["Our DFT code, r²SCAN+rVV10 single point with density of states (8 atoms, 96 k-points, 768-point k-mesh for the density of states): 19 s on 16 vCPUs (AMD EPYC)."]}}